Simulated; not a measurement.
{"layers_of": "NO", "formula": "NO", "series": "Only the coverage changes.", "face": "ε-TaN(10-11)", "about": "Part of a network of reactions for the thermal atomic layer deposition of TaN on itself. The slab was cut from the crystal at rev-vdW-DF2's lattice (a = 5.210, c = 2.913 Å), and is 9.2 Å thick, with its lowest 58% of atoms held and N outermost. In rev-vdW-DF2 it had the lowest surface energy of 12 endings with the film's own formula, of 4 low-index faces that aren't polar, each in its smallest cell. In rev-vdW-DF2's tests of this slab with Cl, CO and an adatom, a finer k-mesh than the energies' moved an energy of adsorption by up to 0.02 eV (0.7%), a wider cell (where the site was the same) by 0.006 eV (0.3%), and more held layers by 0.03 eV (1.1%), where the percentages are of those energies' mean size. Vibrations are taken on a rigid slab, so by the reduced mass the stretch of a bond to one of its N, other than H's, can be a quarter or more too low. The film is taken to be this form of the crystal, though it may grow in another, or be amorphous.", "method": "Plane-wave PAW DFT in our DFT code. rev-vdW-DF2 made the structures and vibrations, from starts that learned potentials proposed, and r²SCAN+rVV10, optB88-vdW and RPBE are single points on those structures. optB88-vdW is close kin to rev-vdW-DF2, so their agreement shows little. RPBE has no dispersion, so it binds large fragments too weakly, to the slab and to each other. A star marks what is adsorbed. Energies are electronic, with no zero-point energy unless they say so. PET-MAD ran with D3 dispersion. The slab is Ta48N48, with its lowest 56 atoms held, in a cell of 1.12 nm² by 25 Å, with a dipole correction. Its k-mesh is 2×2 shifted for structures and 3×3 shifted for energies, which are extrapolated from a Gaussian smearing of 0.2 eV. Each energy had a search for lower electronic states. rev-vdW-DF2's also tested for a magnet, and the other methods have spin only where it found one. Each layer is the lowest that was found with every copy whole and touching the slab, and with no atom of the slab over about 1.8 Å from its site. It has to repeat with the cell, so an order that doesn't fit is missed. Copies may not come within bonding distance, of about 1.25 single bonds, except by metal, Si or B atoms, or as bare P. Nothing here tests a layer against breaking up, or against a compound of the film.", "known_errors": ["Against 9 binding energies of H, O and small molecules on Ru, Rh and Ir, derived from measurements, the mean absolute error was 0.33 eV (29% of the mean size) in rev-vdW-DF2, 0.49 (43%) in r²SCAN+rVV10, 0.33 (29%) in optB88-vdW and 0.29 (25%) in RPBE. In rev-vdW-DF2, all of them were too strong. RPBE's error is mostly that of NH₃ and two alkanes, which it binds too weakly or not at all. In rev-vdW-DF2, 7 differences between them of over 0.2 eV (0.61 on average) were 25% off, and 100% had the right sign. So rev-vdW-DF2 missed our pass mark (0.2 eV and 25%, with differences under 50% off and 85% right in sign). Trends between faces are barely tested. No measured case had a halogen, a precursor or a large ligand, or was on Mo or a compound.", "Against the 7 densest layers seen in vacuum on Ru and Rh, the mean absolute error was 0.10 of a layer (17% of the mean size) in rev-vdW-DF2, 0.14 (23%) in r²SCAN+rVV10, 0.10 (17%) in optB88-vdW and 0.08 (14%) in RPBE. Ours end where one more molecule binds by under 30 kT, partly at assumed temperatures, and Cl's and Br's were 56% and 31% too dense in rev-vdW-DF2, though slow sticking may limit the measured ones. Against 2 measured falls of binding with coverage on Ru, the mean absolute error was 0.18 eV (41% of the mean size) in rev-vdW-DF2, 0.15 (34%) in r²SCAN+rVV10, 0.18 (40%) in optB88-vdW and 0.07 (16%) in RPBE. So rev-vdW-DF2 met our pass mark (20% in the layers, and 0.2 eV and 50% in the falls). No measured case was of a large ligand, or on Mo or a compound.", "For 42 random fragments and faces, a search twice as long from another seed differed by 0.010 eV a copy on average over 216 counts (4% of their mean change with coverage), and 0.24 at worst, where no atom of the slab had moved by over 0.8 Å. Where one had, it was 0.037 eV a copy on average over 69 counts (11% of their mean change with coverage), and 0.23 at worst.", "In 54 random cases with no spin in the narrower cells, VASP's r²SCAN+rVV10 gave the changes in a copy's mean energy with coverage within 0.011 eV of this program's on average (2.4% of their mean size), and 0.05 eV at worst."], "search": "At each count the learned potential PET-MAD began 64 to 96 relaxations, of ordered and random arrangements and of changes to the lowest. Another learned potential also ranked the lowest, with short anneals. DFT relaxed up to 4 of each count, and a lower one may exist.", "reaction": "NO(g) → NO*", "how_to_read": "A further copy's energy is the mean for those added since the row before. Structures have z from the clean slab's highest atom. Only the last listed copy vibrates, with everything else still, and it needn't be a typical one.", "clean_face_in_rev-vdW-DF2": {"sides_Å": [[10.74, 0.0], [0.0, 10.42]], "repeats_of_its_smallest_cell": 4, "work_function_eV": 4.28, "highest_atoms_Å": "N 3.90 6.23 -2.36; N 9.27 8.84 -2.36; N 3.90 1.02 -2.36; N 9.27 3.63 -2.36; N 3.04 3.61 -1.82; N 8.41 6.21 -1.82; N 3.04 8.82 -1.82; N 8.41 1.00 -1.82; Ta 4.98 2.63 -1.22; Ta 10.35 5.23 -1.22; Ta 4.98 7.84 -1.22; Ta 10.35 0.02 -1.22; Ta 1.49 2.60 -0.89; Ta 6.86 5.21 -0.89; Ta 1.49 7.81 -0.89; Ta 6.86 0.00 -0.89; N 1.63 5.80 -0.83; N 7.01 8.41 -0.83; N 1.64 0.59 -0.83; N 7.01 3.20 -0.83; Ta 3.73 5.24 -0.56; Ta 9.10 7.85 -0.56; Ta 3.73 0.03 -0.56; Ta 9.10 2.64 -0.56; N 10.74 3.59 0.00; N 5.37 6.20 0.00; N 10.74 8.80 0.00; N 5.37 0.99 0.00"}, "layers": [{"copies": 1, "per_nm²": 0.9, "each_further_copy_eV": {"rev-vdW-DF2": -4.41, "r²SCAN+rVV10": -4.65, "optB88-vdW": -4.46, "RPBE": -3.59, "range": "1.06 eV, 25% of their mean size (0.24 eV without RPBE)", "signs": "agree"}, "in_rev-vdW-DF2": {"copies_by_their_bonds": {"N to 2 Ta; O to 2 Ta": 1}, "bonds_to_the_slab_Å": {"N–Ta": "2.01 to 2.09", "O–Ta": "2.12 to 2.20"}, "mean_bader_charge_e": -1.52, "work_function_eV": 4.64, "largest_move_of_a_slab_atom_Å": 0.14, "the_last_copy's_wavenumbers_cm-1": "232 297 414 455 565 746", "structure_Å": "N 4.25 3.52 0.54; O 2.77 3.64 0.71"}}, {"copies": 2, "per_nm²": 1.8, "each_further_copy_eV": {"rev-vdW-DF2": -4.44, "r²SCAN+rVV10": -4.64, "optB88-vdW": -4.49, "RPBE": -3.61, "range": "1.03 eV, 24% of their mean size (0.20 eV without RPBE)", "signs": "agree"}, "mean_of_all_copies_eV": {"rev-vdW-DF2": -4.42, "r²SCAN+rVV10": -4.64, "optB88-vdW": -4.48, "RPBE": -3.6}, "in_rev-vdW-DF2": {"copies_by_their_bonds": {"N to 2 Ta; O to 2 Ta": 2}, "bonds_to_the_slab_Å": {"N–Ta": "2.05 to 2.17", "O–Ta": "2.06 to 2.12"}, "to_the_nearest_other_copy_Å": "5.15", "mean_bader_charge_e": -1.5, "work_function_eV": 5.11, "largest_move_of_a_slab_atom_Å": 0.22, "the_last_copy's_wavenumbers_cm-1": "230 341 429 469 542 719", "structure_Å": "N 8.11 6.27 0.73; O 9.57 5.99 0.55; N 8.11 1.06 0.73; O 9.57 0.78 0.55"}}, {"copies": 3, "per_nm²": 2.7, "each_further_copy_eV": {"rev-vdW-DF2": -4.11, "r²SCAN+rVV10": -4.36, "optB88-vdW": -4.14, "RPBE": -3.15, "range": "1.21 eV, 31% of their mean size (0.25 eV without RPBE)", "signs": "agree"}, "mean_of_all_copies_eV": {"rev-vdW-DF2": -4.32, "r²SCAN+rVV10": -4.55, "optB88-vdW": -4.36, "RPBE": -3.45}, "in_rev-vdW-DF2": {"copies_by_their_bonds": {"N to 2 Ta; O to 2 Ta": 2, "N to 3 Ta; O to 2 Ta": 1}, "bonds_to_the_slab_Å": {"N–Ta": "2.00 to 2.33", "O–Ta": "2.05 to 2.21"}, "to_the_nearest_other_copy_Å": "3.73 to 4.66", "mean_bader_charge_e": -1.53, "work_function_eV": 5.27, "largest_move_of_a_slab_atom_Å": 0.24, "the_last_copy_is_bonded": "N to 2 Ta; O to 2 Ta", "the_last_copy's_wavenumbers_cm-1": "237 289 423 470 576 763", "structure_Å": "N 8.13 6.32 0.72; O 9.61 6.14 0.55; N 8.57 -0.43 0.26; O 9.48 0.71 0.56; N 4.25 3.53 0.53; O 2.79 3.61 0.70"}}, {"copies": 4, "per_nm²": 3.6, "each_further_copy_eV": {"rev-vdW-DF2": -3.83, "r²SCAN+rVV10": -4.09, "optB88-vdW": -3.88, "RPBE": -2.97, "range": "1.12 eV, 30% of their mean size (0.26 eV without RPBE)", "signs": "agree"}, "mean_of_all_copies_eV": {"rev-vdW-DF2": -4.2, "r²SCAN+rVV10": -4.44, "optB88-vdW": -4.24, "RPBE": -3.33}, "in_rev-vdW-DF2": {"copies_by_their_bonds": {"N to 2 Ta; O to 2 Ta": 3, "N to 2 Ta; O to 3 Ta": 1}, "bonds_to_the_slab_Å": {"N–Ta": "1.98 to 2.15", "O–Ta": "2.05 to 2.46"}, "to_the_nearest_other_copy_Å": "3.96 to 4.63", "mean_bader_charge_e": -1.5, "work_function_eV": 5.77, "largest_move_of_a_slab_atom_Å": 0.21, "the_last_copy_is_bonded": "N to 2 Ta; O to 3 Ta", "the_last_copy's_wavenumbers_cm-1": "235 308 414 483 566 736", "structure_Å": "N 2.79 3.59 0.71; O 4.26 3.43 0.53; N 9.63 0.93 0.53; O 8.16 0.97 0.69; N 4.22 8.67 0.53; O 2.76 8.81 0.71; N 9.46 6.03 0.55; O 8.58 4.88 0.27"}}, {"copies": 5, "per_nm²": 4.5, "each_further_copy_eV": {"rev-vdW-DF2": -1.96, "r²SCAN+rVV10": -2.2, "optB88-vdW": -1.94, "RPBE": -0.92, "range": "1.28 eV, 73% of their mean size (0.26 eV without RPBE)", "signs": "agree"}, "mean_of_all_copies_eV": {"rev-vdW-DF2": -3.75, "r²SCAN+rVV10": -3.99, "optB88-vdW": -3.78, "RPBE": -2.85}, "in_rev-vdW-DF2": {"copies_by_their_bonds": {"N to 3 Ta; O to 2 Ta": 2, "N to 2 Ta; O to 2 Ta": 1, "N to 2 Ta; O to 1 Ta": 1, "N to 2 Ta; O to 3 Ta": 1}, "bonds_to_the_slab_Å": {"N–Ta": "2.01 to 2.32", "O–Ta": "2.01 to 2.60"}, "to_the_nearest_other_copy_Å": "2.37 to 4.02", "mean_bader_charge_e": -1.4, "work_function_eV": 5.79, "moment_of_the_cell_μB": 0.65, "largest_move_of_a_slab_atom_Å": 0.3, "the_last_copy_is_bonded": "N to 2 Ta; O to 3 Ta", "the_last_copy's_wavenumbers_cm-1": "220 312 414 476 550 704", "structure_Å": "N 3.23 7.40 0.25; O 4.08 8.57 0.55; N 8.64 -0.40 0.25; O 9.56 0.69 0.55; N 9.72 6.31 0.56; O 8.26 6.48 0.72; N 7.97 4.14 0.97; O 8.12 2.91 1.37; N 4.19 3.51 0.54; O 3.23 2.39 0.32"}}, {"copies": 6, "per_nm²": 5.4, "mean_of_all_copies_eV": {"rev-vdW-DF2": -3.44, "r²SCAN+rVV10": -3.63, "optB88-vdW": -3.48, "RPBE": -2.57}, "in_rev-vdW-DF2": {"copies_by_their_bonds": {"N to 3 Ta; O to 1 Ta": 2, "N to 3 Ta; O to 2 Ta": 2, "N to 2 Ta; O to 1 Ta": 1, "N to 2 Ta; O to 2 Ta": 1}, "bonds_to_the_slab_Å": {"N–Ta": "1.91 to 2.31", "O–Ta": "1.97 to 2.27"}, "to_the_nearest_other_copy_Å": "2.55 to 3.10", "mean_bader_charge_e": -1.41, "work_function_eV": 6.11, "largest_move_of_a_slab_atom_Å": 1.33, "the_last_copy_is_bonded": "N to 3 Ta; O to 1 Ta", "the_last_copy's_wavenumbers_cm-1": "151 327 450 513 546 912", "structure_Å": "N 3.23 2.07 0.27; O 3.14 1.06 1.24; N 3.45 7.34 0.22; O 4.22 8.53 0.54; N 7.90 3.71 1.30; O 8.14 2.44 1.51; N 9.75 6.22 0.61; O 8.29 6.40 0.87; N 8.64 -0.51 0.24; O 9.57 0.57 0.54; N 5.12 4.05 0.49; O 4.07 4.52 1.34"}}, {"copies": 7, "per_nm²": 6.3, "mean_of_all_copies_eV": {"rev-vdW-DF2": -3.0, "r²SCAN+rVV10": -3.15, "optB88-vdW": -3.02, "RPBE": -2.13}, "in_rev-vdW-DF2": {"copies_by_their_bonds": {"N to 3 Ta; O to 1 Ta": 2, "N to 3 Ta; O to 2 Ta": 2, "N to 2 Ta; O to 1 Ta": 1, "N to 2 Ta; O to 2 Ta": 1, "N to 1 N and 1 Ta; O to 1 Ta": 1}, "bonds_to_the_slab_Å": {"N–N": "1.35", "N–Ta": "1.90 to 2.71", "O–Ta": "1.99 to 2.24"}, "to_the_nearest_other_copy_Å": "2.52 to 3.15", "mean_bader_charge_e": -1.25, "work_function_eV": 6.11, "largest_move_of_a_slab_atom_Å": 1.34, "the_last_copy_is_bonded": "N to 1 N and 1 Ta; O to 1 Ta", "the_last_copy's_wavenumbers_cm-1": "89 244 277 513 837 1152", "structure_Å": "N 3.34 1.98 0.28; O 3.26 0.99 1.25; N 3.46 7.32 0.22; O 4.25 8.50 0.53; N 7.82 3.66 1.34; O 8.08 2.38 1.52; N 9.70 6.22 0.60; O 8.23 6.41 0.85; N 8.64 9.92 0.25; O 9.56 11.01 0.54; N 5.04 4.06 0.50; O 3.91 4.40 1.31; N 0.15 3.38 1.38; O 1.11 2.53 1.44"}}], "denser_layers": "The search stopped once further copies bound over 3.5 eV more weakly than a lone one on PET-MAD. The last rows may lie past any real saturation.", "lower_structures": ["In rev-vdW-DF2, with 7 in the cell, a start in which two copies came within bonding distance ended 0.72 eV a cell lower, so that layer is at best metastable."], "whether_the_methods_agree_on_further_copies": {"margin_eV": 0.05, "on_each_member's_sign": {"agree": 5, "disagree": 0}, "on_each_pair's_order": {"agree": 9, "disagree": 0, "too_close_to_tell": 1}}, "doubts": ["Some of these results are doubtful; see the notes after them."], "notes_on_the_results": {"doubts": ["With 7 in the cell, the vibrating copy is bonded to a light atom of the slab, which is held still. By the reduced mass that can put the bond's stretch a quarter or more too low.", "With 6, 7 in the cell, atoms of the slab move by up to 1.3 Å, which the listed structures don't show. So those energies include a lifting of atoms or a rebuilding of the face, which wasn't searched for itself. They can lie several eV a cell above the lowest, so no further copy's energy is listed between such a row and the next."]}, "run_times": ["a search for a fragment's layers with the learned potential PET-MAD (110 atoms): 1,230 s on 16 vCPUs (AMD EPYC).", "anneals by molecular dynamics, and relaxations with a learned potential, and not DFT, 7 runs (98 to 110 atoms): 101 to 145 s each on one shared H100.", "relaxations with a learned potential, and not DFT, 7 runs (98 to 110 atoms): 1 to 3 s each on one shared H100.", "rev-vdW-DF2 relaxation of a slab in our DFT code, 29 runs (96 to 110 atoms): 72 to 1,300 s each on 16 vCPUs (AMD EPYC, Intel Xeon).", "rev-vdW-DF2 single point on a slab in our DFT code, with a search for lower electronic states, 9 runs (96 to 110 atoms): 51 to 1,936 s each on 16 vCPUs (AMD EPYC, Intel Xeon).", "r²SCAN+rVV10 single point on a slab in our DFT code, with a search for lower electronic states, 7 runs (96 to 110 atoms): 224 to 838 s each on 16 vCPUs (AMD EPYC, Intel Xeon).", "optB88-vdW single point on a slab in our DFT code, with a search for lower electronic states, 7 runs (96 to 110 atoms): 74 to 219 s each on 16 vCPUs (AMD EPYC, Intel Xeon).", "RPBE single point on a slab in our DFT code, with a search for lower electronic states, 7 runs (96 to 110 atoms): 66 to 165 s each on 16 vCPUs (AMD EPYC, Intel Xeon).", "rev-vdW-DF2 force constants of an adsorbate by finite differences in our DFT code, 7 runs (98 to 110 atoms): 272 to 979 s each on 16 vCPUs (AMD EPYC, Intel Xeon).", "r²SCAN+rVV10 single point on a slab in our DFT code, with a search for lower electronic states (106 atoms): 3,122 s on 32 vCPUs (Intel Xeon).", "optB88-vdW single point on a slab in our DFT code, with a search for lower electronic states (106 atoms): 260 s on 32 vCPUs (AMD EPYC).", "RPBE single point on a slab in our DFT code, with a search for lower electronic states (106 atoms): 444 s on 32 vCPUs (Intel Xeon)."]}